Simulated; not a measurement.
{"formula": "TiV2Pd", "space_group": "P4_2/mmc", "property": "a calculation that gave no result", "of": {"calculation": "magnetocrystalline anisotropy", "settings": {"functional": "r2SCAN", "self-consistent": false}}, "method": {"name": "magnetocrystalline anisotropy, for the crystal as relaxed in r²SCAN", "program": "dft"}, "notes": ["The remaining notes are on the crystal's structure and ground state.", "r²SCAN can give a metal moments that are too large, or that the real one lacks, and can choose the wrong order."], "caution": "The crystal's structure or ground state is in some doubt; see the notes after the results.", "structure": {"cell": {"a": 4.866, "c": 4.922}, "sites": [["Ti", "2e", 0, 0, 0.25], ["V", "4k", 0.2508, 0.5, 0.5], ["Pd", "2c", 0, 0.5, 0]], "relaxed_in": "r²SCAN", "starting_structure": "a calculated one from the Open Quantum Materials Database"}, "ground_state": {"method": "r²SCAN", "program": "dft", "energy_above_hull_meV_per_atom": 65, "magnetic_order": "antiferromagnetic"}, "notes_on_the_results": {"notes": ["The anisotropy is not settled, since the spins' response to spin–orbit coupling comes out unstable. An unstable response may be the method's fault, or the calculated collinear order may be no minimum.", "The remaining notes are on the crystal's structure and ground state.", "In its magnetic order, a distortion strains the crystal by up to 0.2%, which is averaged out in the structure that is given."]}, "run_times": {"this_calculation": ["r²SCAN single point with force-theorem magnetic anisotropy, stopped by an error, 3 runs (8 atoms, 384 k-points, spin-polarised): 67 s to 3.6 min each on 16 vCPUs (Intel Xeon), summing to 6.2 min."]}}